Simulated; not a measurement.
{"formula": "Cr4Rh2Ir3", "space_group": "C2/m", "property": "magnetic ground state among collinear orders", "method": {"name": "r²SCAN", "program": "dft", "known_error": "On metals of V to Ni other than oxides and halides in our tests, it told rightly whether a magnet has a net moment or is an antiferromagnet in 82 of 96, made strong magnets' net moments 14% too large on average, and gave moments to 13 of 22 that have no magnetic order. Its competing phases and elements may have used any of our builds. Put on one zero, their energies agreed within 0.13 meV per atom in nine of ten, but about one magnetic run in fifty ended in another state."}, "notes": ["The moments are spins alone, and a site's is that within a sphere whose radius is about 0.4 of its atom's shortest bond.", "A label such as Cr1 counts that element's sites, in the structure's order.", "The values with spin–orbit coupling rest on a further run, with no atom moved and the spins started along c. All the others leave it out.", "r²SCAN puts the magnetic metals Cr, Fe and Co too low in energy beside many of their compounds, so one that has been made can seem unstable, most of all where that element is among its competing phases.", "Plain r²SCAN's moments in the antiferromagnetic metals that we tested were about right where the measured ones are large, but 1 to 2 μB too high where those are about 2 μB or less. Plain r²SCAN also gives moments, small or large, to many metals that have no magnetic order.", "r²SCAN's large moments on Cr made several metals' volumes over 5% too large in our tests."], "caution": "Some of these results are doubtful; see the notes after them.", "structure": {"cell": {"a": 8.408, "b": 3.813, "c": 8.042, "beta": 107.57}, "sites": [["Cr", "4i", 0.0068, 0, 0.3307], ["Cr", "4i", 0.3348, 0, 0.109], ["Rh", "4i", 0.3295, 0, 0.7769], ["Ir", "2a", 0, 0, 0], ["Ir", "4i", 0.3372, 0, 0.4458]], "relaxed_in": "r²SCAN", "starting_structure": "a calculated one from the Alexandria database"}, "values": {"magnetic_order": "antiferromagnetic", "kind_of_order_is_decided_in_this_method": true, "net_moment_μB_per_formula_unit": 0.0, "site_moments_μB": {"Cr1": [2.64, -2.64], "Cr2": [2.76, -2.76], "Rh": [0.04, -0.04], "Ir1": [0.04, -0.04], "Ir2": [0.18, -0.18]}, "with_spin_orbit": {"sizes_of_spin_moments_μB": {"Cr": {"from": 2.63, "to": 2.75}, "Ir": {"from": 0.04, "to": 0.17}}}, "without_it_on_the_same_k_points": {"sizes_of_spin_moments_μB": {"Cr": {"from": 2.64, "to": 2.76}, "Ir": {"from": 0.04, "to": 0.18}}}, "list_of_orders": [{"order": "the ground state's order (spins opposed in all of the Cr2–Cr2 pairs at 2.69 Å, all of the Cr1–Cr2 pairs at 2.71 Å, all of the Cr1–Cr1 pairs at 2.76 Å and none of the Cr2–Cr2 pairs at 3.71 Å)", "energy_meV_per_magnetic_atom": -267}, {"order": "spins opposed in all of the Cr2–Cr2 pairs at 2.69 Å, all of the Cr1–Cr2 pairs at 2.71 Å, none of the Cr1–Cr1 pairs at 2.76 Å and none of the Cr2–Cr2 pairs at 3.71 Å", "energy_meV_per_magnetic_atom": -247}, {"order": "spins opposed in all of the Cr2–Cr2 pairs at 2.69 Å, all of the Cr1–Cr2 pairs at 2.71 Å, all of the Cr1–Cr1 pairs at 2.76 Å and all of the Cr2–Cr2 pairs at 3.71 Å", "energy_meV_per_magnetic_atom": -180}, {"order": "parallel spins", "energy_meV_per_magnetic_atom": 0}]}, "ground_state": {"method": "r²SCAN", "program": "dft", "energy_above_hull_meV_per_atom": 38}, "notes_on_the_results": {"notes": ["By their coarse meshes of k-points, the list's energies can be several meV off.", "Spins are opposed in all of the Cr2–Cr2 pairs at 2.69 Å and in all of the Cr1–Cr2 pairs at 2.71 Å.", "This is the lowest state found from 36 collinear starts. The list's distances and energies, per Cr, are from rougher runs with fewer k-points, on one structure close to the final one. With the two compared states relaxed and with the full k-points, this state lies 232 meV per Cr below parallel spins. The list leaves out further states, from −144 up."]}}